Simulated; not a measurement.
{"film": "amorphous In–Ga oxide (In:Ga = 1:5)", "defect": "one H in an oxygen vacancy", "method": "Plane-wave PAW DFT in VASP 6.6.1, with the potentials In_d, Ga_d_GW, Zn, O and H, at 450 eV, in a periodic amorphous cell of about 72 metal atoms, made self-consistent at the one k-point (¼, ¼, ¼). Each run begins with a rough one in PBEsol, which in a charged cell gives a BRMIX warning, as it starts from neutral atoms. Every run is a single point at a structure that r²SCAN relaxed in our DFT code, in a cell that a learned potential had quenched. A defect's structure is a minimum from a search about one site. It needn't be the lowest there, nor its charge the stable one. The cell has one defect for about 100 O, and a uniform background cancels any charge. Its O are matched to the perfect film's by the least movement, which also names any vacant site, and a distance from the defect is from the nearest of that site and its H. r²SCAN and LAK are meta-GGAs, and HSE06 is a screened hybrid. A quadrupole coupling, as NMR sees it, is C_Q = eQV_zz/h, where V_zz is the largest principal value in size of the electric field gradient at the nucleus, with the atoms at rest and no spin. η is that tensor's asymmetry, from 0 to 1, and near 1 the sign of C_Q means little. Q is 2.85783 for ²H, −25.58 for ¹⁷O, 772 for ¹¹⁵In, 107 for ⁷¹Ga and 122 for ⁶⁷Zn, in mb (Pyykkö, Mol. Phys. 116, 1328, 2018), the last good to 8%. The cores are frozen, so their polarisation is left out. The atoms described are any H, any hydroxyl's O, the nearest metal to any H on metal and, where electrons are trapped, the nearby metal or pair of metals whose spheres gain most s electrons in r²SCAN. Beside an H, those must also match the metals that hold the electrons in our DFT code. If that leaves no O or no metal, the most changed one is added, which is that within 4 Å whose 1s level the defect moves most, up or down. In, Ga and Zn count as bonded to O within 2.65, 2.35 and 2.5 Å, and to H within 2.45, 2.2 and 2.25, and H to O within 1.3.", "film's_making": "The film is modelled by 8 cubic, periodic and stoichiometric cells of 180 atoms, with no surface and no hydrogen of their own. A learned potential cooled each from a melt, at 10 K/ps from 1,900 to 700 K, at no pressure. r²SCAN relaxed the cells to zero pressure, though a cube keeps a shear stress of about 1 GPa, and aged them: it put a vacancy (neutral, and +2) or a proton at each O, or a hydride beside each metal atom, relaxed, undid that and relaxed again, and kept any form that was over 0.04 eV lower with no O–O or metal–metal bond. A wider search can still find lower ones. A sputtered or ALD film isn't made so, and its structure may differ.", "known_errors": "Against PySCF's r²SCAN with all electrons in 11 small molecules, the gradients at In, Ga and Zn were on average 10 to 12% too small with the usual potentials, and 2 to 4% with semicore ones, which free the next s and p shells. With either they were about 4% too small at O, and 3% too large at H. In four cells of amorphous InGaZnO₄, semicore potentials raised In's by 10%, Ga's by 9% and Zn's by 4%. No value here is corrected for that. In five defects' cells with the usual potentials, a cutoff of 600 eV or four k-points moved an element's in r²SCAN by under 1% on average. No larger cell was tried, and no second code has repeated a film.", "lab_check": "Against seven measured couplings of Zn, Ga and O in crystalline oxides and hydroxides, r²SCAN's median miss was 20%, which misses our bar of 15%, LAK's 20% and HSE06's 18%. r²SCAN's were 20 to 26% too small at three Ga, 43% at the one Zn, and up to 17% too large at three O. With semicore potentials, which we tried afterwards, its median miss was 18%. We found none at In or H, or in a film.", "series": "Quadrupole couplings: single H atoms in oxygen vacancies in amorphous In–Ga oxide (In:Ga = 1:5)", "cell": {"name": "cell 3, site 161", "atoms_with_no_defect": "In12 Ga60 O108", "side_Å": 13.06, "film's_density_g/cm³": 5.5}, "charge": "+1", "hydrogen_is": "H on metal", "metals_about_the_vacant_site_in_the_perfect_film": "Ga3", "atoms_within_4_Å_of_the_defect_or_described_below,_by_their_numbers_in_this_cell,_xyz_in_Å": "the vacant site: 0.68 -0.35 -0.15; H 179: 0.00 0.00 0.00; Ga 18: 0.21 0.81 1.30; Ga 46: 2.54 -1.24 -0.01; O 132: 1.26 -2.35 -0.89; Ga 70: 0.10 -1.51 -2.13; O 83: 2.87 0.62 -0.37; O 106: 0.48 2.60 0.90; O 80: 1.78 0.55 2.26; O 157: -0.95 -0.08 -2.71; O 112: -0.67 -2.21 1.72; O 91: -1.42 -2.22 -1.24; O 78: -0.81 0.42 2.81; O 122: -2.83 -0.23 0.99; O 81: 1.16 1.88 -2.16; O 129: 2.41 -2.07 1.71; Ga 56: 0.26 2.93 -0.89; O 109: 1.80 -1.00 -3.10; Ga 60: -1.99 -1.08 2.46; O 89: -1.50 2.89 -1.37; Ga 24: 3.01 1.72 -1.93; Ga 19: -2.89 -1.20 -1.75; Ga 31: 0.88 -2.76 2.65; O 168: 3.94 -1.91 -1.04; In 11: 3.52 1.46 1.51; Ga 64: 0.08 1.33 -3.59; In 7: -1.25 -3.63 0.29", "about_this_form": ["The film doesn't go back once this defect is undone, so its changes include a lasting rearrangement."], "nuclei": [{"nucleus": "²H of atom 179", "is": "an H on metal", "neighbours_(and_how_many_O_each_metal_has)": "Ga at 1.55 Å (3 O); nearest O at 2.79 and 2.81 Å", "C_Q_MHz": {"r²SCAN": 0.083, "LAK": 0.087, "HSE06": 0.084}, "η": {"r²SCAN": 0.04, "LAK": 0.04, "HSE06": 0.05}}, {"nucleus": "¹⁷O of atom 132", "is": "the most changed O within 4 Å", "neighbours_(and_how_many_O_each_metal_has)": "Ga at 1.89 Å (5 O), Ga at 1.91 Å (4 O), In at 2.20 Å (5 O)", "from_the_defect_Å": 2.2, "in_the_perfect_film": "Ga at 1.93 Å (5 O), In at 2.06 Å (5 O), In at 2.25 Å (5 O)", "moved_from_there_Å": 0.6, "in_the_perfect_film_in_r²SCAN": {"C_Q_MHz": -2.58, "η": 0.68}, "C_Q_MHz": {"r²SCAN": 5.69, "LAK": 5.47, "HSE06": 5.82}, "η": {"r²SCAN": 0.49, "LAK": 0.49, "HSE06": 0.48}}, {"nucleus": "⁷¹Ga of atom 18", "is": "the nearest metal to an H on metal", "neighbours": "O at 1.85, 1.86 and 1.87 Å; H at 1.55 Å; nearest metal Ga at 3.04 Å", "from_the_defect_Å": 1.55, "in_the_perfect_film": "O at 1.83, 1.84, 1.85 and 1.86 Å; nearest metal Ga at 3.00 Å", "moved_from_there_Å": 0.12, "in_the_perfect_film_in_r²SCAN": {"C_Q_MHz": 13.2, "η": 0.81}, "C_Q_MHz": {"r²SCAN": -24.7, "LAK": -24.5, "HSE06": -25.3}, "η": {"r²SCAN": 0.76, "LAK": 0.77, "HSE06": 0.78}}], "other_atoms_within_4_Å": {"columns": "the atom (and its neighbours), its distance from the defect in Å, C_Q in MHz in the perfect film in r²SCAN, the same here in r²SCAN, LAK and HSE06, and η here in r²SCAN", "rows": ["Ga 46 (4 O) 2.07 30.3 14.6 14.6 14.9 0.73", "Ga 70 (5 O) 2.36 22.3 32.7 32.9 33.5 0.44", "O 83 (InGa2) 2.40 6.99 7.03 6.69 7.18 0.85", "O 106 (Ga3) 2.79 6.02 5.48 5.11 5.68 0.33", "O 80 (InGa2) 2.80 4.52 4.59 4.32 4.80 0.43", "O 157 (Ga3) 2.87 3.92 3.73 3.51 3.81 0.09", "O 112 (InGa2) 2.88 6.58 6.33 5.95 6.53 0.09", "O 91 (InGa2) 2.92 5.02 5.80 5.42 6.03 0.43", "O 78 (InGa2) 2.96 5.42 4.23 4.01 4.38 0.15", "O 122 (Ga3) 3.01 5.17 3.14 2.94 3.20 0.71", "O 81 (Ga3) 3.04 7.01 6.96 6.58 7.14 0.10", "O 129 (Ga3) 3.06 6.60 6.41 6.08 6.59 0.30", "Ga 56 (4 O) 3.07 10.0 11.4 11.3 11.7 0.91", "O 109 (Ga3) 3.22 4.46 3.75 3.54 3.86 0.54", "Ga 60 (5 O) 3.34 10.0 3.4 3.5 3.5 0.69", "O 89 (Ga3, was Ga2) 3.54 -6.95 -5.98 -5.63 -6.17 0.93", "Ga 24 (4 O) 3.59 21.3 24.1 24.0 24.6 0.34", "Ga 19 (4 O) 3.59 -24.5 19.2 19.2 19.8 0.95", "Ga 31 (5 O) 3.70 -14.8 -12.5 -12.5 -12.9 0.79", "O 168 (Ga3) 3.72 7.50 7.06 6.72 7.22 0.49", "In 11 (6 O) 3.76 138 -133 -131 -140 0.18", "Ga 64 (5 O) 3.82 14.7 11.6 11.7 12.0 0.45", "In 7 (4 O, was 5 O) 3.83 -239 333 -328 -352 1.00"]}, "run_times": ["r²SCAN ground state, with core levels and field gradients, in VASP, 2 runs (180 atoms): 642 to 717 s each on 16 vCPUs (Intel Xeon).", "LAK ground state, with core levels and field gradients, in VASP (180 atoms): 869 s on 16 vCPUs (AMD EPYC).", "HSE06 ground state, with core levels and field gradients, in VASP (180 atoms): 2,161 s on 16 vCPUs (Intel Xeon)."]}